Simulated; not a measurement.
{"formula": "LaZrGe3", "space_group": "P6_3/mmc", "property": "relaxed structure and formation energy", "method": {"name": "r²SCAN", "program": "dft", "known_error": "On alloys and other crystals with few anions or none in our tests, it missed measured formation enthalpies by 0.05 eV per atom and volumes by 1.5% on average. Its competing phases and elements may have used any of our builds. Put on one zero, their energies agreed within 0.13 meV per atom in nine of ten, but about one magnetic run in fifty ended in another state."}, "notes": ["A learned potential took the relaxation's first steps, and DFT finished it. No distortion of lower symmetry was looked for, except any that an order of spins or orbitals brings, so the crystal may be unstable against one.", "The hull is built from a list of measured and predicted phases of these elements, in the same method. Most of those were relaxed by a learned potential and then loosely by DFT, which in a few left the potential's cell as it was.", "In our tests the cohesive energies of 22 transition metals missed by 0.4 eV per atom on average, and a compound carries its elements' errors in proportion.", "The states at the Fermi level are averaged over about 0.1 eV.", "Our list of phases has no other structure of this formula, so none was compared."], "values": {"formation_energy_eV_per_atom": -0.812, "energy_above_hull_meV_per_atom": 2, "cohesive_energy_eV_per_atom": 5.06, "band_gap_eV": 0.0, "states_at_fermi_level_per_eV_per_atom": 0.25, "unenhanced_sommerfeld_coefficient_mJ_per_K2_per_mol_of_atoms": 0.59, "density_g_per_cm3": 6.67, "volume_Å3_per_atom": 22.29, "magnetic_order": "none", "dimensions_of_bonding": 3, "is_polar": false, "nearest_neighbours_Å": {"Ge–Ge": 2.52, "Zr–Ge": 2.74, "La–Ge": 3.25}, "neighbours": {"La": "12 Ge (6 at 3.25 and 6 at 3.42 Å) [distorted anticuboctahedron]", "Zr": "6 Ge at 2.74 Å and 2 Zr at 3.10 Å", "Ge": "2 Ge at 2.52 Å, 2 Zr at 2.74 Å and 4 La (2 at 3.25 and 2 at 3.42 Å)"}, "lowest_mixture_of_other_formulas": [{"formula": "La3Ge5", "space_group": "Fdd2", "share_of_atoms": 0.533, "formation_energy_eV_per_atom": -0.855, "structure_is_from": "the Materials Project"}, {"formula": "ZrGe", "space_group": "Pnma", "share_of_atoms": 0.267, "formation_energy_eV_per_atom": -0.875, "structure_is_from": "the Materials Project"}, {"formula": "ZrGe2", "space_group": "Cmcm", "share_of_atoms": 0.2, "formation_energy_eV_per_atom": -0.625, "structure_is_from": "the Materials Project"}], "energy_above_that_mixture_meV_per_atom": 2}, "structure": {"cell": {"a": 6.447, "c": 6.194}, "sites": [["La", "2c", "1/3", "2/3", 0.25], ["Zr", "2a", 0, 0, 0], ["Ge", "6h", 0.797, 0.594, 0.25]], "relaxed_in": "r²SCAN", "before_relaxation": {"source": "a calculated one from the Alexandria database", "space_group": "P6_3/mmc", "cell": {"a": 6.483, "c": 6.182}, "sites": [["La", "2c", "1/3", "2/3", 0.25], ["Zr", "2a", 0, 0, 0], ["Ge", "6h", 0.798, 0.596, 0.25]]}}, "notes_on_the_results": {"notes": ["The formation energy is relative to double hcp La, ω-Zr (lower in r²SCAN than its usual form) and diamond Ge.", "The relaxed crystal is itself among the listed phases, one built by analogy with a form of LaTiGe₃.", "No lower state came from starting with parallel spins.", "Its electrons could fill whole bands, but these overlap the next by at least 1.42 eV."]}, "run_times": {"relaxation_and_ground_state": ["The learned potential PET-MAD, first guess at the structure, which DFT may not use (10 atoms): 10 s on 4 vCPUs (Intel Xeon).", "r²SCAN single point, 5 runs (10 atoms): from 9 s (6×6×6 k-mesh, light settings) to 16 s (6×6×6 k-mesh, spin-polarised, light settings) on 4 vCPUs (AMD EPYC), summing to 68 s.", "r²SCAN relaxation (10 atoms, 6×6×6 k-mesh, 6 steps): 24 s on 4 vCPUs (AMD EPYC).", "r²SCAN single point with band energies (10 atoms, 252 k-points, bands at 102 k-points): 11 s on 16 vCPUs (AMD EPYC).", "Together these used 9.7 vCPU-minutes."]}}